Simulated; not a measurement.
{"material": "amorphous Ta₄₂Hf₃₉Al₁₉ oxide", "nominal_atomic_percent": {"Al": 6.1, "Hf": 12.52, "O": 67.9, "Ta": 13.48}, "how_its_cells_were_made": "The learned potential PET-MAD-S 1.6 cooled 6 melts of about 102 atoms (starting temperature 4300 to 4500 K) at 95 to 99 K/ps, with its pressure corrected to DFT's, to 45% of their starting temperature, and then to 300 K in a few ps. VASP, in r²SCAN+rVV10 without spin, then relaxed each glass's atoms and volume at 0 K. Springs kept the hot anions from pairing. So fast a quench leaves more disorder than a real glass has, and the composition may really crystallise or unmix.", "cell": "Number 1 of 6. One cell's values scatter about the glass's.", "atoms_in_the_cell": {"Al": 6, "Hf": 13, "O": 70, "Ta": 14}, "structure": {"method": "A learned potential's quench, last relaxed in r²SCAN+rVV10 by our DFT code.", "cubic_cell_side_angstrom": 10.973, "positions_angstrom": {"Al": [[5.69, 9.52, 0.62], [1.55, 6.44, 1.37], [7.21, 7.51, 3.71], [10.03, 2.33, 6.47], [2.82, 4.86, 3.24], [7.62, 1.43, 4.39]], "Hf": [[4.83, 3.2, 10.47], [4.66, 6.39, 5.59], [0.45, 0.14, 8.86], [1.24, 7.66, 4.3], [7.32, 7.33, 9.04], [9.19, 7.43, 1.57], [8.01, 10.53, 9.72], [10.34, 5.9, 9.49], [2.51, 6.27, 8.89], [6.3, 4.55, 3.27], [0.66, 9.73, 1.65], [0.58, 10.63, 5.39], [10.32, 2.07, 3.11]], "O": [[2.31, 8.42, 2.4], [2.48, 0.28, 5.97], [4.76, 2.12, 8.85], [6.29, 6.3, 7.53], [1.19, 9.91, 10.58], [0.95, 5.28, 0.06], [0.75, 7.24, 9.06], [3.83, 5.04, 9.99], [10.02, 7.05, 3.61], [4.9, 1.86, 0.94], [6.47, 5.45, 5.2], [2.59, 3.34, 2.33], [9.92, 4.04, 3.14], [9.8, 10.1, 9.08], [4.89, 10.11, 2.17], [0.43, 9.46, 3.73], [9.03, 3.05, 7.72], [6.55, 3.37, 7.13], [8.72, 5.89, 8.2], [9.53, 9.38, 0.99], [0.23, 2.57, 1.31], [7.07, 0.65, 6.05], [0.7, 6.11, 5.61], [5.13, 7.87, 1.25], [6.83, 8.91, 10.26], [6.88, 3.44, 10.11], [1.04, 4.78, 8.42], [9.28, 1.81, 4.97], [7.27, 1.09, 8.66], [4.55, 2.16, 5.99], [3.17, 5.63, 6.98], [8.36, 1.55, 2.61], [4.78, 8.19, 6.37], [4.48, 4.94, 3.9], [1.6, 8.89, 5.97], [0.93, 1.44, 4.33], [3.8, 9.67, 4.64], [6.69, 2.86, 4.04], [4.3, 9.96, 10.5], [2.06, 0.26, 1.67], [8.85, 5.22, 5.55], [10.91, 3.74, 5.82], [2.24, 10.29, 8.31], [2.9, 7.38, 10.69], [9.86, 3.97, 10.17], [2.4, 3.92, 4.8], [8.94, 1.25, 10.57], [8.92, 6.89, 10.59], [5.47, 7.53, 3.85], [0.23, 7.61, 1.27], [3.19, 5.87, 1.73], [0.44, 1.96, 9.53], [9.72, 9.86, 5.98], [7.6, 9.19, 7.85], [6.05, 6.42, 10.17], [7.67, 8.11, 5.27], [3.11, 7.04, 4.45], [4.78, 10.76, 7.3], [7.77, 10.59, 4.01], [3.79, 1.41, 3.63], [10.32, 0.2, 2.29], [2.17, 2.72, 6.98], [2.71, 2.72, 10.84], [10.95, 0.91, 7.02], [5.49, 4.67, 1.27], [3.27, 8.1, 8.27], [1.19, 5.75, 3.09], [7.79, 8.64, 2.47], [7.68, 6.09, 2.73], [7.1, 10.75, 0.78]], "Ta": [[0.89, 3.28, 10.79], [8.47, 2.71, 9.55], [3.48, 9.52, 6.64], [2.87, 1.99, 5.19], [2.8, 9.18, 9.85], [7.92, 9.76, 6.04], [5.71, 1.51, 7.35], [1.6, 4.41, 6.57], [10.29, 5.34, 4.4], [8.4, 10.6, 2.15], [7.45, 4.96, 6.84], [4.67, 6.19, 0.47], [4.13, 8.71, 3.1], [3.26, 1.69, 1.85]]}}, "density": {"method": "The volume that VASP's r²SCAN+rVV10 gave after the learned potential's quench.", "known_error": "It was 4% from the measured density (root mean square) in 45 oxide glasses and dense films.", "g_per_cm3": 7.71}, "thermal_conductivity": {"method": "Calculated by the harmonic theory of Allen and Feldman, in r²SCAN+rVV10 without spin, by our plane-wave PAW DFT code. That relaxed the cell's atoms again at its volume, to 0.003 eV/Å, and found its force constants by perturbation theory, at 500 eV and Γ. They were interpolated to 4×4×4 wavevectors, with the long-ranged forces of the Born charges. A mode's diffusivity sums its couplings to the others by the heat flux, and we gave that sum's delta function a Gaussian's standard deviation of 1.1 meV, which is four spacings of the lower half of the modes. The modes have Bose–Einstein statistics, and the structure is frozen at every temperature. Anharmonicity, the long free paths of sound waves, any electrons' heat and a film's interfaces are left out.", "known_error": "It usually reads low, and it failed its check on films. For about 55 bulk oxide glasses at room temperature, it gave a median 0.8 of the measured value, and 0.65 to 1.1 for eight in ten. About a quarter of those were measured as diffusivities, which we multiplied by our own heat capacities. For 19 oxide and nitride films the median was 0.8 too, but that range was 0.5 to 1.6, and it predicted the changes between one laboratory's films no better than assuming none. In–Zn and In–Ga–Zn oxides read 0.45 to 0.75, and no oxide of Hf or Zr could be checked. Other temperatures are nearly unchecked, and the cold values can be much lower still, as Si₃N₄'s was at 100 K.", "cautions": ["Some of these results are doubtful; see the notes after them."], "at_300_k_w_per_m_k": 0.755, "along_x_y_and_z_at_300_k_w_per_m_k": [0.756, 0.742, 0.768], "by_temperature_w_per_m_k": {"100 K": 0.373, "150 K": 0.514, "200 K": 0.619, "250 K": 0.697, "300 K": 0.755, "400 K": 0.831, "500 K": 0.875, "600 K": 0.902}, "notes_on_the_results": {"cautions": ["In this cell, some interpolated modes away from Γ are imaginary, and are left out."]}}, "dielectric_response": {"method": "Perturbation theory in r²SCAN+rVV10 by our DFT code, on a shifted 2×2×2 mesh, with the ions' part from the harmonic modes at Γ. One soft mode can dominate that part in a cell.", "known_error": "These weren't themselves checked against measurements. In 356 oxide cells both constants were a median 2% above those of a method in VASP, whose static constant erred by about 25% against measured oxides. That one was 1.6 to 1.8 times too high for five of nine films with much La or Zr, and only 0.4 to 0.6 of the four highest measured constants, those of Nb₂O₅, SrTa₂O₆, LaLuO₃ and a bismuth borate.", "electronic_dielectric_constant": 4.07, "static_dielectric_constant": 16.7, "mean_born_charges_e": {"Al": 3.23, "Hf": 5.0, "O": -2.36, "Ta": 5.78}}, "run_times": ["r²SCAN+rVV10 relaxation, perturbation theory with a field and Allen–Feldman sums in our DFT code (103 atoms): 720 s on 16 vCPUs (AMD EPYC)."]}